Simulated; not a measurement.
{"formula": "Ga7S10", "space_group": "R32", "property": "piezoelectric response", "method": {"name": "r²SCAN, from the Berry phases and stresses of strained cells, the Born charges and the vibrations at Γ, at 0 K", "program": "dft", "known_error": "In our tests of r²SCAN on three crystals like wurtzite, d₃₃ was 2 to 20% from the measured one, and a soft crystal's coefficients, or those whose electrons' and atoms' parts largely cancel, can be much further off."}, "notes": ["The coefficients are the independent ones of one domain, in Voigt's notation, with x along a and y in the plane of a and b. e is for a held strain, and d for a free crystal. Both change sign in the inverted crystal.", "The remaining notes are on the crystal's structure and ground state.", "The gap in r²SCAN is typically 20 to 30% too narrow, by our tests."], "caution": "Some of these results are doubtful; see the notes after them.", "values": {"largest_longitudinal_e_C_per_m2": 0.06, "largest_longitudinal_d_pC_per_N": 1.4, "largest_shear_d_pC_per_N": 3.2, "size_of_hydrostatic_d_pC_per_N": 0.0, "largest_longitudinal_g_mV_m_per_N": 20.8, "largest_thickness_coupling_k2_percent": 0.1, "largest_shear_thickness_coupling_k2_percent": 0.4, "largest_clamped_film_e31f_C_per_m2": 0.11, "largest_harvesting_figure_GPa": 0.16, "e_C_per_m2": {"e11": -0.06, "e14": 0.06}, "d_pC_per_N": {"d11": -1.4, "d14": 2.1}, "elastic_constants_GPa": {"C11": 50.9, "C12": 10.6, "C13": 11.3, "C33": 80.6, "C44": 22.1, "C14": -2.7}}, "structure": {"cell": {"a": 12.852, "c": 16.15}, "sites": [["Ga", "6c", 0, 0, 0.0759], ["Ga", "18f", 0.0073, 0.4177, 0.7498], ["Ga", "18f", 0.0781, 0.1937, 0.2732], ["S", "6c", 0, 0, 0.3257], ["S", "9d", 0.5796, 0, 0], ["S", "9e", 0.1835, 0, 0.5], ["S", "18f", 0.0322, 0.4632, 0.3889], ["S", "18f", 0.0638, 0.8754, 0.1338]], "relaxed_in": "r²SCAN", "starting_structure": "a guess, made by putting other elements into another crystal's structure, and relaxing or resizing it with learned potentials"}, "ground_state": {"method": "r²SCAN", "program": "dft", "energy_above_hull_meV_per_atom": 5, "magnetic_order": "none"}, "notes_on_the_results": {"notes": ["The longitudinal e is largest in size along a, at −0.06 C/m². Of that, +0.19 comes from the electrons with the atoms held, and −0.25 from the atoms' shifts.", "A plate's most nearly longitudinal thickness vibration has a coupling k² of up to 0.1%, with the plate's normal along a. Along it, the static permittivity with the cell held is 7.8, and the stiffness against stretching is 51 GPa. A shear thickness vibration's k² is up to 0.4%, with the normal along (x, y, z) = (0.00, −0.96, 0.26). Its motion is along (x, y, z) = (1.00, 0.00, 0.00), with an e of 0.07 C/m² in size and a stiffness at zero field of 21.7 GPa. The static permittivity along that normal is 7.9.", "In a film that its substrate holds in the plane, the transverse coefficient e₃₁,f, which is the charge on its faces for a stretch in the plane, is up to 0.11 C/m² in size, with the film's normal along a. With that normal, e₃₁,f is +0.11 C/m² for a stretch along (x, y, z) = (0.00, 0.87, 0.49), against −0.02 for one across that. Of the +0.11, −0.13 comes from the electrons with the atoms held, and +0.24 from the atoms' shifts. The harvesting figure e₃₁,f²/ε is up to 0.16 GPa, with the normal along a, where the film's relative permittivity is 7.8.", "In size, the largest longitudinal d is 1.4 pC/N, along a. The largest voltage coefficient g of a plate with electrodes on its faces, which is d over the free crystal's permittivity, both along its normal, is 20.8 mV m/N, along a. The largest shear coefficient of any cut is 3.2 pC/N in size, with the field along (x, y, z) = (0.00, −0.95, 0.32), and the shear in a plane that contains the field. The crystal isn't polar, so an equal pressure on all sides gives no polarisation.", "No total e here reaches 0.1 C/m², and two programs' values can differ by 0.02 C/m², so e and the figures that follow from it are rough."]}, "run_times": {"this_property": ["r²SCAN DFPT Γ-point phonons, permittivity and Born charges with their ground state (34 atoms, 3×3×3 k-mesh, further k-points of its own for the field's response): 5.0 min on 16 vCPUs (AMD EPYC).", "r²SCAN single point with Berry-phase polarisation (34 atoms, 3×3×3 k-mesh): 31 s on 4 vCPUs (AMD EPYC).", "r²SCAN single point with Berry-phase polarisation, 4 runs (34 atoms, 3×3×3 k-mesh): 19 to 21 s each on 16 vCPUs (AMD EPYC), summing to 79 s.", "Together these used 1.7 vCPU-hours."]}}